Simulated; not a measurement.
{"step": "AlCl* → Al* + Cl*", "face": "NiAl(110)", "about": "Part of a network of reactions for the thermal atomic layer deposition of NiAl on itself. The slab was cut from the crystal at rev-vdW-DF2's lattice (a = 2.881 Å), and is 6.2 Å thick, with its lowest 50% of atoms held and Al and Ni outermost. In rev-vdW-DF2 it had the lowest surface energy of 8 endings of 5 low-index faces that aren't polar, each in its smallest cell, at chemical potentials midway between those of the film's equilibria with its two neighbouring solids. In rev-vdW-DF2's tests of this slab with Cl, CO and an adatom, a finer k-mesh than the energies' moved an energy of adsorption by up to 0.02 eV (1.2%), a wider cell (where the site was the same) by 0.01 eV (1.1%), and more held layers by 0.04 eV (2.9%), where the percentages are of those energies' mean size.", "method": "Plane-wave PAW DFT in our DFT code. rev-vdW-DF2 made the structures and vibrations, from starts that learned potentials proposed, and r²SCAN+rVV10, optB88-vdW and RPBE are single points on those structures. optB88-vdW is close kin to rev-vdW-DF2, so their agreement shows little, and RPBE has no dispersion, so it binds large fragments too weakly. A star marks what is adsorbed. Each fragment is alone in its cell on a clean face, where a film that grows is crowded and rough. Energies are electronic, with no zero-point energy unless they say so. The slab is Al32Ni32, with its lowest 32 atoms held, in a cell of 0.94 nm² by 22.5 Å, with a dipole correction. Its k-mesh is 2×2 shifted for structures and 3×3 for energies, which are extrapolated from a Gaussian smearing of 0.2 eV. Each energy had a search for lower electronic states. rev-vdW-DF2's also tested for a magnet, and the other methods have spin only where it found one. Wavenumbers are with the slab held still, so by the reduced mass the stretch of a bond to one of its atoms is too low, by up to about half where that atom is much the lighter. Reactants and products are each at their lowest found, and apart, from runs that aren't among those timed here. Free molecules and solids were relaxed in rev-vdW-DF2 too, in cells and meshes of their own, and each method has one cutoff for them and the slab. Atoms count as bonded within 1.22 times the sum of their covalent radii plus 0.1 Å, and hollows of different stacking aren't told apart.", "search": "The learned potential PET-MAD began 18 scans and 40 guesses with the bonds half made, and refined the lowest, which it also tried at 24 other places. Another learned potential climbed from 32 copies of the lowest tops. DFT tried 3 of the lowest paths, and a lower one may exist. Moves between sites and conformers are taken to be faster than the step. One calculator jumped between all these structures, which is the likely cause of any warning on its trajectory's energy.", "known_errors": ["Against 15 barriers of small molecules on Ru, Rh, Ir and NiAl, derived from measurements (three are those of functionals that match molecular beams, one of them RPBE), the mean absolute error was 0.41 eV (46% of the mean size) in rev-vdW-DF2, 0.50 (55%) in r²SCAN+rVV10, 0.35 (39%) in optB88-vdW and 0.16 (18%) in RPBE. On average rev-vdW-DF2 put the 7 from the gas 0.56 eV (77%) too low, the 5 splittings on the surface 0.29 eV (31%) too low and the 3 recombinations 0.28 eV (22%) too high. In rev-vdW-DF2, 29 differences between them of over 0.2 eV (0.87 on average) were 58% off, and 86% had the right sign. So rev-vdW-DF2 missed our pass mark (0.2 eV and 25%, with differences under 50% off and 85% right in sign). RPBE met it. Trends between faces are barely tested. No measured case had a halogen, a precursor or a large ligand, or was on Mo or a silicide.", "In all 26 whole reactions that were checked against tabulated enthalpies (of metal halides, carbonyls and RuO₄), all four methods put the way from the gaseous precursor to the film too far uphill, by a mean 1.6 to 1.9 eV a molecule (47% to 57% of the mean size). Their spread doesn't show this error, and how it's shared among the steps is unknown.", "A random 162 steps were searched again on PET-MAD alone, about three times as hard and from another seed. In rev-vdW-DF2 its top was over 0.1 eV lower (about 14% of a typical barrier) in 24, and that much higher in 11. Only 10 of the lower ones were converged saddles that lead to the products, and those were at most 0.5 eV lower.", "As a test of the program alone, VASP made r²SCAN+rVV10 single points on the same structures for 1099 steps of smaller fragments without spin. Its barriers differed from our DFT code's by a mean 0.004 eV (0.6% of their mean size), and by at most 0.03."], "outcome": "The top is a saddle that was converged on DFT's forces, with a negative curvature along its mode. DFT relaxations from its two sides gave the structures before and after it. Those could stop at 0.05 eV/Å, so either may be a shelf and no true minimum. The Al–Cl distance is already 3.14 Å in the minimum before this saddle, which is past what counts as a bond. DFT also followed that first stretch, and its top lies 0.00 eV lower in rev-vdW-DF2, though that is no converged saddle.", "top_above_the_reactants_eV": {"rev-vdW-DF2": 1.11, "r²SCAN+rVV10": 1.29, "optB88-vdW": 1.12, "RPBE": 1.47, "range": "0.36 eV, 29% of their mean size (0.18 eV without RPBE)"}, "top_above_the_free_molecule_eV": {"rev-vdW-DF2": -1.22, "r²SCAN+rVV10": -1.58, "optB88-vdW": -1.14, "RPBE": -0.54, "range": "1.04 eV, 93% of their mean size (0.44 eV without RPBE)", "signs": "agree"}, "reaction_energy_eV": {"rev-vdW-DF2": 1.08, "r²SCAN+rVV10": 1.2, "optB88-vdW": 1.1, "RPBE": 1.43, "range": "0.35 eV, 29% of their mean size (0.12 eV without RPBE)", "signs": "agree"}, "rates": {"about": "By transition-state theory, at kT/h over the highest in free energy of the top and the two sides, with no tunnelling, diffusion or count of equivalent paths. Where two fragments meet, a constant is per site, and is to be multiplied by both coverages. The adsorbate's atoms vibrate harmonically on a rigid slab, with imaginary modes and those under 50 cm⁻¹ raised to that, which understates the entropy of what is loosely bound.", "°C": [200, 300, 400], "forward": {"rev-vdW-DF2_zero_point_change_to_the_top_eV": -0.02, "rev-vdW-DF2_prefactor_over_the_top_at_300_°C_per_s": "1.6e+12", "log10_rate_constant_per_s": {"rev-vdW-DF2": [0.6, 2.6, 4.1], "r²SCAN+rVV10": [-1.3, 1.1, 2.7], "optB88-vdW": [0.4, 2.5, 4.0], "RPBE": [-3.2, -0.5, 1.4], "range": [3.8, 3.1, 2.7], "range_without_RPBE": [1.9, 1.5, 1.4]}}, "backward": {"rev-vdW-DF2_zero_point_change_to_the_top_eV": -0.01, "rev-vdW-DF2_prefactor_over_the_top_at_300_°C_per_s": "2.3e+12", "log10_rate_constant_per_s": {"rev-vdW-DF2": [12.0, 12.1, 12.2], "r²SCAN+rVV10": [11.5, 11.6, 11.7], "optB88-vdW": [12.1, 12.2, 12.2], "RPBE": [12.0, 12.1, 12.1], "range": [0.6, 0.6, 0.5], "range_without_RPBE": [0.6, 0.6, 0.5]}}, "from_the_gas": {"about": "Of an ideal gas that is trapped at every collision, and then either leaves or takes this step, on 15 sites a nm².", "collisions_per_site_and_s_at_10_Pa": [10000.0, 9300.0, 8600.0], "log10_chance_per_collision": {"rev-vdW-DF2": [0.0, 0.0, 0.0], "r²SCAN+rVV10": [0.0, 0.0, 0.0], "optB88-vdW": [0.0, 0.0, 0.0], "RPBE": [0.0, -0.1, -0.2], "range": [0.0, 0.1, 0.2], "range_without_RPBE": [0.0, 0.0, 0.0]}}}, "in_rev-vdW-DF2": {"apart": {"AlCl*": "Al to 2 Al and 2 Ni", "Al*": "Al to 2 Al and 2 Ni", "Cl*": "Cl to 1 Al and 2 Ni"}, "along_the_path": {"before": {"eV_against_the_top_on_the_structures_mesh": 0.0, "parting_Al1–Cl2_Å": 3.14, "bonded": "Al to 2 Al and 2 Ni; Cl to 1 Al and 1 Ni"}, "top": {"eV_against_the_top_on_the_structures_mesh": 0.0, "parting_Al1–Cl2_Å": 3.38, "bonded": "Al to 2 Al and 2 Ni; Cl to 1 Al and 1 Ni"}, "after": {"eV_against_the_top_on_the_structures_mesh": -0.01, "parting_Al1–Cl2_Å": 3.55, "bonded": "Al to 2 Al and 2 Ni; Cl to 1 Al and 2 Ni"}}, "at_the_top": {"bonds_to_the_slab_Å": {"Al1–Ni(s)": [2.4, 2.4], "Al1–Al(s)": [2.8, 2.85], "Cl2–Al(s)": [2.33], "Cl2–Ni(s)": [2.48]}, "bader_charge_e": 0.01, "bader_charges_e": {"Al1": 0.74, "Cl2": -0.73}, "work_function_eV": {"clean": 4.89, "with_it": 4.72}, "d_band_centre_of_the_bonded_atoms_when_clean_eV": -1.53, "largest_move_of_a_slab_atom_Å": 0.12, "wavenumbers_cm-1": "33 84 134 142 215 223", "structure_Å": "Al1 0.00 0.00 1.84; Cl2 -2.58 2.18 1.89; Al(s) -1.77 1.19 -0.06; Al(s) 1.67 -1.21 -0.06; Ni(s) 0.76 1.18 -0.11; Ni(s) -0.89 -1.15 -0.08; Ni(s) -2.58 3.61 -0.14"}}, "notes": ["No barrier was sought between the gas and its adsorbed state."], "doubts": ["Some of these results are doubtful; see the notes after them."], "notes_on_the_results": {"doubts": ["On a rigid slab the saddle has no imaginary mode, so its lowest one is left out of the rates."]}, "run_times": ["a search for a fragment's poses with the learned potential PET-MAD (66 atoms): 105 s on 16 vCPUs (AMD EPYC).", "a search for a step's saddles with the learned potential PET-MAD (66 atoms): 679 s on 16 vCPUs (AMD EPYC).", "rev-vdW-DF2 search for a saddle and its ends in our DFT code, with the learned potential PET-MAD choosing the steps, 3 runs (66 atoms): 255 to 854 s each on 16 vCPUs (AMD EPYC).", "rev-vdW-DF2 relaxation of a slab in our DFT code (64 atoms): 23 s on 16 vCPUs (AMD EPYC).", "rev-vdW-DF2 single point on a slab in our DFT code, with a search for lower electronic states, 3 runs (64 to 66 atoms): 11 to 210 s each on 16 vCPUs (AMD EPYC).", "r²SCAN+rVV10 single point on a slab in our DFT code, with a search for lower electronic states, 2 runs (64 to 66 atoms): 71 to 118 s each on 16 vCPUs (AMD EPYC).", "optB88-vdW single point on a slab in our DFT code, with a search for lower electronic states, 2 runs (64 to 66 atoms): 18 to 38 s each on 16 vCPUs (AMD EPYC).", "RPBE single point on a slab in our DFT code, with a search for lower electronic states, 2 runs (64 to 66 atoms): 17 to 34 s each on 16 vCPUs (AMD EPYC).", "searches for saddles and their ends with a learned potential, and not DFT (66 atoms): 14 s on one shared H100.", "rev-vdW-DF2 force constants of an adsorbate by finite differences in our DFT code (66 atoms): 112 s on 16 vCPUs (AMD EPYC)."]}